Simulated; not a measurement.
{"formula": "Ca3Al2Si3O12", "space_group": "Ia-3d", "property": "point defect", "of": {"defect": "Al on Ca's site"}, "method": {"name": "HSE06 supercell at one k-point, with the atoms held where r²SCAN left them after a search in PBEsol, and corrected for its size", "program": "VASP 6.6.1, with our DFT code for the band gap and the permittivities, and pydefect 0.10.1 for the correction"}, "notes": ["Charges from +1 to −1 were calculated, in a supercell of 80 atoms whose images lie 10.3 Å apart. There, at one mean-value k-point, away from Γ, VASP relaxed twelve defect structures with PBEsol, and then, with r²SCAN, the best at each charge that the defect held. A relaxation stops, often at its first step in the second functional, once it is predicted to gain under 4 meV more in the first or 8 meV in the second, and that gain is counted. One that runs out of steps may have up to 50 meV left. The size correction (after Kumagai and Oba) uses a static permittivity of 8.6.", "Only the nearest neighbours are listed, so longer bonds may be left out.", "The remaining notes are on the crystal's structure and ground state.", "The gap in r²SCAN is typically 20 to 30% too narrow, by our tests."], "caution": "Some of these results are doubtful; see the notes after them.", "structure": {"cell": {"a": 11.846}, "sites": [["Ca", "24c", 0.125, 0, 0.25], ["Al", "16a", 0, 0, 0], ["Si", "24d", 0.375, 0, 0.25], ["O", "96h", 0.0383, 0.0451, 0.6512]], "relaxed_in": "r²SCAN", "starting_structure": "a measured one from the Crystallography Open Database"}, "values": {"host_band_gap_eV": 7.07, "stable_charges": [1, 0, -1], "transition_levels": [{"charges": "+1/0", "above_valence_band_eV": 6.04, "below_conduction_band_eV": 1.03}, {"charges": "0/-1", "above_valence_band_eV": 6.38, "below_conduction_band_eV": 0.69}]}, "ground_state": {"method": "r²SCAN", "program": "our DFT code", "energy_above_hull_meV_per_atom": 0, "magnetic_order": "none"}, "notes_on_the_results": {"notes": ["VASP then ran HSE06 on three of the defect's structures and on the perfect cell, with the atoms held. Those are the states that were stable in r²SCAN or might become so, and the hybrid hasn't tested any other charge. The valence-band top is the perfect cell's highest level, moved by r²SCAN's step from its k-point to the true top, and the gap of 7.1 eV is HSE06's by our DFT code.", "As the Fermi level rises through the gap, the defect's charge goes from +1 to 0, then −1. (+1/0) lies 6.04 eV above the valence-band top and 1.03 eV below the conduction-band bottom. (0/−1) lies 6.38 eV above the valence-band top and 0.69 eV below the conduction-band bottom.", "Counting from the valence-band top, the study from r²SCAN's energies, in the same gap, has (+1/0) at 6.08 eV; (0/−1) at 6.70 eV.", "At a charge of +1, it has 6 O at 1.93 to 2.24 Å, where Ca had 8 O at 2.32 to 2.49 Å (of which 2 O are now 3.07 Å away), and lies 0.6 Å off the site. At a charge of 0, with one unpaired electron and 57% of the atoms' spin on one Al, it has 5 O at 1.96 to 2.50 Å, where Ca had 8 O at 2.32 to 2.49 Å (of which 3 O are now 2.53 to 3.09 Å away), and lies 0.6 Å off the site. At a charge of −1, it has 8 O at 2.38 to 2.61 Å, where Ca had 8 O at 2.32 to 2.49 Å.", "HSE06 often makes so wide a gap too narrow, by a few tenths of an eV or, in the widest, by over 2 eV, so levels may lie further from one edge or both than is given, and one just inside the true gap may be missed."], "on_the_method": {"known_error": "This sort of defect wasn't checked systematically, but donors' levels deeper than 0.1 eV were 0.3 eV from measured ones on average, and anion vacancies' 0.5 eV."}}, "run_times": {"this_property": ["Our DFT code, r²SCAN single point (80 atoms, 3×3×3 k-mesh): 8 s on 16 vCPUs (AMD EPYC).", "Our DFT code, HSE06 single point (80 atoms, 2×2×2 k-mesh): 2.9 min on 16 vCPUs (AMD EPYC).", "Our DFT code, r²SCAN single point with band energies (80 atoms, 3×3×3 k-mesh, bands at 4 k-points): 12 s on 16 vCPUs (AMD EPYC).", "Our DFT code, r²SCAN DFPT Γ-point phonons, permittivity and Born charges with their ground state (80 atoms, 3×3×3 k-mesh, further k-points of its own for the field's response): 9.0 min on 16 vCPUs (Intel Xeon).", "pydefect, finite-size charge corrections, 12 runs: 2 to 3 s each on 4 vCPUs, summing to 25 s.", "Its runs, timed or not, include those on the perfect crystal, and the semilocal search for the defect's structures."]}}